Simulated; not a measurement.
{"formula": "Nb2VSi2", "space_group": "P4/mbm", "property": "magnetic moments under pressure", "method": {"name": "r²SCAN, from cells of slightly less and more volume with the shape and atoms relaxed, at 0 K", "program": "dft", "known_error": "In our tests of r²SCAN on three strongly magnetic metals, the net moment's fall with pressure was within 12% of the measured one in two of them, but three times too small in YFe₂, and in 29 crystals whose d ln m/d ln V was 1 or more, another meta-GGA found no magnetic order in half, and typically differed by a factor of two in the rest."}, "notes": ["The remaining notes are on the crystal's structure and ground state.", "A non-collinear magnetic order, of which none was calculated, may be lower.", "r²SCAN can give a metal moments that are too large, or that the real one lacks, and can choose the wrong order."], "structure": {"cell": {"a": 6.536, "c": 3.522}, "sites": [["Nb", "4g", 0.1719, 0.6719, 0], ["V", "2b", 0, 0, 0.5], ["Si", "4h", 0.3706, 0.8706, 0.5]], "relaxed_in": "r²SCAN", "starting_structure": "a calculated one from the Alexandria database"}, "values": {"log_moment_slope_with_log_volume": 3.74, "hydrostatic_bulk_modulus_GPa": 193}, "ground_state": {"method": "r²SCAN", "program": "dft", "energy_above_hull_meV_per_atom": 27, "magnetic_order": "ferromagnetic"}, "notes_on_the_results": {"notes": ["With 2% less and more volume (steps of 0.02 in ln V), and the shape and atoms relaxed, in the same magnetic order, the pressure changes by +4.04 and −3.69 GPa, which is a bulk modulus of 193 GPa. Each 1% of volume changes a by 0.33% and c by 0.34%.", "The integral of the spin density's size, which is 0.33 μB per atom, changes by −7.20% when squeezed and by +7.75% when stretched, so d ln m/d ln V is 3.74. The net moment changes by −0.033 and +0.033 μB per formula unit."]}, "run_times": {"this_property": ["r²SCAN relaxation in a fixed cell, 5 runs (10 atoms, 576 k-points, spin-polarised): from 11 s to 23 s (both of those: 1 step) on 16 vCPUs, summing to 95 s."]}}